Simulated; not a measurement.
{"formula": "Cr2Ni5Rh2", "space_group": "P-1", "property": "orbital make-up of the electronic states", "method": {"name": "r²SCAN, with Löwdin's projections of the states", "program": "our DFT code", "known_error": "In our tests on 61 crystals, our DFT code and VASP agreed within 0.05 eV on a centre and 1 point on a share nine times in ten, but another choice of orbitals often changes a share by 10 to 60% of itself, and typically moves a centre by 0.1 eV, or by 0.3 for an early metal's d and 0.7 for a metal's p."}, "notes": ["Our DFT code projects the states on free atoms' orbitals, made orthogonal by Löwdin's method, and our own script averages over energy, so counts and shares are approximate.", "A shell's centre is the mean energy of the middle 80% of its filled states, over all its element's atoms, and its marks are the means around their 10% and 90% points. Its count includes its share of the bonds, so a formally empty shell has one too.", "Energies are from the Fermi level, and states are counted down to −12 eV, or −17 for Cr 3d. A shell may have gaps between its marks, so its centre is a mean and needn't be a level. Weight in a distant band can pull a mark far out, and the centre too.", "Densities of states are of both spins, and are converged to about 5%, except beside narrow peaks and in dips. Those at the Fermi level are averaged over about 0.1 eV, so beside a steep edge they take in its tail.", "The rest of the states lies in shells that aren't named, such as most elements' outer s, or in no orbital, as between the atoms. Most metals' empty p shells aren't projected on, so their neighbours' counts and shares take in part of that weight.", "The remaining notes are on the crystal's structure and ground state.", "r²SCAN puts the magnetic metals Cr, Fe and Co too low in energy beside many of their compounds, so one that has been made can seem unstable, most of all where that element is among its competing phases.", "r²SCAN can give a metal moments that are too large, or that the real one lacks, and can choose the wrong order."], "caution": "The crystal's structure or ground state is in some doubt; see the notes after the results.", "values": {"filled_shells": {"Cr 3d": {"electrons_per_atom": 5.0, "centre_eV": -2.25, "lower_mark_eV": -4.6, "upper_mark_eV": -0.5}, "Ni 3d": {"electrons_per_atom": 8.8, "centre_eV": -2.13, "lower_mark_eV": -4.1, "upper_mark_eV": -0.7}, "Rh 4d": {"electrons_per_atom": 8.3, "centre_eV": -3.19, "lower_mark_eV": -5.1, "upper_mark_eV": -0.7}}, "states_at_the_fermi_level_per_eV_per_atom": 1.22, "mean_states_per_eV_per_atom_in_ranges_from_the_fermi_level": {"−1.5 to 0 eV": 1.65, "−0.3 to 0 eV": 1.13, "0 to 0.3 eV": 1.2, "0 to 1.5 eV": 0.71}, "shares_at_the_fermi_level_percent": {"Ni 3d": 51, "Cr 3d": 22, "Rh 4d": 21, "the rest": 7}, "states_at_the_fermi_level_per_eV_per_atom_of_its_element": {"Cr 3d": 1.19, "Ni 3d": 1.12, "Rh 4d": 1.13}}, "structure": {"cell": {"a": 4.427, "b": 4.439, "c": 5.706, "alpha": 75.27, "beta": 82.67, "gamma": 80.73}, "sites": [["Cr", "2i", 0.1116, 0.5593, 0.7782], ["Ni", "1a", 0, 0, 0], ["Ni", "2i", 0.2262, 0.1029, 0.5528], ["Ni", "2i", 0.4427, 0.2146, 0.1138], ["Rh", "2i", 0.3298, 0.6686, 0.3237]], "relaxed_in": "r²SCAN", "starting_structure": "a calculated one from the Alexandria database"}, "ground_state": {"method": "r²SCAN", "program": "our DFT code", "energy_above_hull_meV_per_atom": 87, "magnetic_order": "ferrimagnetic", "kind_of_order_is_decided_in_this_method": false}, "notes_on_the_results": {"notes": ["Within 1.5 eV of the Fermi level the density of states, per eV and atom and averaged over about 0.1 eV, is highest (2.19) at the lower end of that range. Within 1.5 eV of the Fermi level it is lowest (0.38) at +1.35 eV.", "The remaining notes are on the crystal's structure and ground state.", "The magnetic order is undecided, since the lowest states are too close to rank with confidence.", "In its magnetic order, a distortion shifts atoms by up to 0.01 Å, which is averaged out in the structure that is given."]}, "run_times": {"this_property": ["Our DFT code, r²SCAN single point with density of states (18 atoms, 294 k-points, 1,716-point k-mesh for the density of states, spin-polarised): 16 min on 16 vCPUs (Intel Xeon)."]}}